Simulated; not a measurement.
{"formula": "V5Zn", "space_group": "Cmmm", "property": "altermagnetism and spin splitting", "method": {"name": "r²SCAN", "program": "dft", "known_error": "Its classing of a given order agreed with a second analysis for all 137 antiferromagnets in our tests, so it is as sure as the calculated order and structure."}, "notes": ["In the calculated order, spins are opposed in all of the V2–V2 pairs at 2.84 Å and in all of the V1–V2 pairs at 3.05 Å. An element's sites are numbered as they come in the structure. The real crystal's pattern can be another.", "The remaining notes are on the crystal's structure and ground state.", "r²SCAN's large moments on V made several metals' volumes over 5% too large in our tests."], "caution": "The crystal's structure or ground state is in some doubt; see the notes after the results.", "structure": {"cell": {"a": 4.284, "b": 12.432, "c": 3.088}, "sites": [["V", "2a", 0, 0, 0], ["V", "4i", 0, 0.3249, 0], ["V", "4j", 0, 0.1629, 0.5], ["Zn", "2c", 0.5, 0, 0.5]], "relaxed_in": "r²SCAN", "starting_structure": "a calculated one from the Alexandria database"}, "values": {"is_altermagnet": false, "largest_spin_moment_within_a_sphere_μB": 1.58}, "ground_state": {"method": "r²SCAN", "program": "dft", "energy_above_hull_meV_per_atom": 10, "magnetic_order": "antiferromagnetic"}, "notes_on_the_results": {"notes": ["It isn't an altermagnet, since a translation takes one spin's atoms to the other's, which makes the two spins' bands the same at every k-point. None of the orders that were searched is one.", "The remaining notes are on the crystal's structure and ground state.", "Only some starts reach its moments, and DFT often gives such a metal moments that the real one lacks, so this one's may not be real."]}}